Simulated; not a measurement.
{"formula": "CoPt4Zn", "space_group": "P4/mmm", "property": "relaxed structure and formation energy", "method": {"name": "r²SCAN", "program": "our DFT code", "known_error": "On magnetic metals in our tests, it missed measured formation enthalpies by 0.08 eV per atom and volumes by 2% on average. Its competing phases and elements may have used any of our builds. Put on one zero, their energies agreed within 0.13 meV per atom in nine of ten, but about one magnetic run in fifty ended in another state."}, "notes": ["A learned potential took the relaxation's first steps, and DFT finished it. No distortion of lower symmetry was looked for, except any that an order of spins or orbitals brings, so the crystal may be unstable against one.", "The values with spin–orbit coupling rest on a further run, with no atom moved and the spins started along c. All the others leave it out. In our tests on six compounds, our DFT code and VASP differed by 0.01 eV per atom on average in the coupling's effect on the formation energy.", "The hull is built from a list of measured and predicted phases of these elements, in the same method. Most of those were relaxed by a learned potential and then loosely by DFT, which in a few left the potential's cell as it was.", "In our tests the cohesive energies of 22 transition metals missed by 0.4 eV per atom on average, and a compound carries its elements' errors in proportion.", "The states at the Fermi level are averaged over about 0.1 eV.", "A label such as Pt1 counts that element's sites, in the structure's order.", "The formation energy is relative to ferromagnetic fcc Co (lower in r²SCAN than its usual form), fcc Pt and hcp Zn.", "Our list of phases has no other structure of this formula, so none was compared.", "r²SCAN puts the magnetic metals Cr, Fe and Co too low in energy beside many of their compounds, so one that has been made can seem unstable, most of all where that element is among its competing phases. In our tests, the formation energies of CoSb, Co₂P, Zr₂Co, HfCo₂, FeGe, FeSi and Cr₃Si lay about 0.1 to 0.2 eV per atom above measured ones, but those of Pt's alloys with Cr or Fe (CrPt₃, FePt, FePt₃ and Fe₃Pt) lay about as far below.", "r²SCAN can give a metal moments that are too large, or that the real one lacks, and can choose the wrong order."], "values": {"formation_energy_eV_per_atom": -0.288, "energy_above_hull_meV_per_atom": 17, "cohesive_energy_eV_per_atom": 5.11, "band_gap_eV": 0.0, "states_at_fermi_level_per_eV_per_atom": 0.59, "unenhanced_sommerfeld_coefficient_mJ_per_K2_per_mol_of_atoms": 1.4, "density_g_per_cm3": 17.56, "volume_Å3_per_atom": 14.26, "magnetic_order": "ferromagnetic", "kind_of_order_is_decided_in_this_method": true, "net_moment_μB_per_formula_unit": 2.82, "formation_energy_with_spin_orbit_eV_per_atom": -0.262, "band_gap_with_spin_orbit_eV": 0.0, "states_at_fermi_level_with_spin_orbit_per_eV_per_atom": 0.61, "dimensions_of_bonding": 3, "is_polar": false, "nearest_neighbours_Å": {"Co–Pt": 2.62, "Pt–Zn": 2.65}, "neighbours": {"Co": "8 Pt at 2.62 Å and 4 Co at 2.75 Å [cuboctahedron]", "Pt1": "4 Zn at 2.65 Å and 8 Pt (4 at 2.75 and 4 at 2.85 Å) [cuboctahedron]", "Pt2": "4 Co at 2.62 Å and 8 Pt (4 at 2.75 and 4 at 2.85 Å) [cuboctahedron]", "Zn": "8 Pt at 2.65 Å and 4 Zn at 2.75 Å [cuboctahedron]"}, "lowest_mixture_of_other_formulas": [{"formula": "CoPt2", "space_group": "I4/mmm", "share_of_atoms": 0.4, "formation_energy_eV_per_atom": -0.152, "structure_is_from": "Alexandria"}, {"formula": "CoPt9Zn2", "space_group": "P4/mmm", "share_of_atoms": 0.4, "formation_energy_eV_per_atom": -0.294, "structure_is_from": "Alexandria"}, {"formula": "PtZn", "space_group": "P4/mmm", "share_of_atoms": 0.2, "formation_energy_eV_per_atom": -0.632, "structure_is_from": "the Materials Project"}], "energy_above_that_mixture_meV_per_atom": 17}, "structure": {"cell": {"a": 2.752, "c": 11.291}, "sites": [["Co", "1a", 0, 0, 0], ["Pt", "2g", 0, 0, 0.3401], ["Pt", "2h", 0.5, 0.5, 0.1559], ["Zn", "1d", 0.5, 0.5, 0.5]], "relaxed_in": "r²SCAN", "before_relaxation": {"source": "a calculated one from the Alexandria database", "space_group": "P4/mmm", "cell": {"a": 2.763, "c": 11.467}, "sites": [["Co", "1a", 0, 0, 0], ["Pt", "2g", 0, 0, 0.3384], ["Pt", "2h", 0.5, 0.5, 0.155], ["Zn", "1d", 0.5, 0.5, 0.5]]}}, "run_times": {"relaxation_and_ground_state": ["The learned potential PET-OMat, first guess at the structure, which DFT may not use (6 atoms): 12 s on 4 vCPUs (AMD EPYC).", "Our DFT code, r²SCAN single point, 14 runs: from 5 s (6 atoms, 98 k-points, spin-polarised) to 31 s (12 atoms, 200 k-points, spin-polarised, light settings) on 4 vCPUs (AMD EPYC), summing to 3.2 min.", "Our DFT code, r²SCAN single point, 4 runs (spin-polarised): from 14 s (12 atoms, 648 k-points) to 36 s (24 atoms, 128 k-points, light settings) on 16 vCPUs (AMD EPYC), summing to 1.7 min.", "Our DFT code, r²SCAN relaxation, 4 runs (spin-polarised): from 12 s (6 atoms, 972 k-points, 5 steps) to 37 s (6 atoms, 1,296 k-points, 5 steps) on 16 vCPUs, summing to 94 s.", "Our DFT code, r²SCAN single point (12 atoms, 676 k-points, spin-polarised): 76 s on 16 vCPUs (AMD EPYC).", "Our DFT code, r²SCAN relaxation (12 atoms, 676 k-points, spin-polarised, 4 steps): 4.5 min on 16 vCPUs (AMD EPYC).", "Our DFT code, r²SCAN single point with band energies (6 atoms, 1,296 k-points, bands at 241 k-points, spin-polarised): 17 s on 16 vCPUs (Intel Xeon).", "Our DFT code, r²SCAN single point with density of states (6 atoms, 363 k-points, 2,904-point k-mesh for the density of states, spin-polarised): 12 s on 16 vCPUs (AMD EPYC).", "Our DFT code, r²SCAN+SOC single point with density of states (6 atoms, 363 k-points, 2,904-point k-mesh for the density of states): 23 s on 16 vCPUs (AMD EPYC).", "Together these used 2.9 vCPU-hours."]}}